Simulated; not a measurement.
{"film": "amorphous As₂Se₃", "guest": "Tl", "charge": "+1", "method": "Plane-wave PAW DFT in our DFT code, at Γ, in fixed periodic cells with one added atom of the guest. Many starts were proposed by a learned potential, and r²SCAN found every structure here, with a cutoff of 330 eV, coarse grids and a held total spin. Energies are single points at those structures, with a free spin and the program's search for lower electronic states, in r²SCAN, r²SCAN+rVV10 and PBEsol at 570 eV, and in HSE06 and DD-PBE0 at 510 eV. (The cutoffs are smooth, and the program's warnings quote their upper ends, 10% higher.) Another method may prefer another site, spin or path than r²SCAN's. DD-PBE0 is PBE0 with 1/ε∞ of exact exchange, here 0.13. A full shell with a wide gap was tested for a magnetic state only in r²SCAN. There is no spin–orbit coupling, and no thermal or zero-point term. A cell's highest filled and lowest empty Kohn–Sham levels are given where they lie at the guest, shifted for its images, which can put them outside the gap.", "cells": "The film is modelled by 6 periodic cells, with no surface, which were chosen from 10 for a low energy and a wide gap. First a learned NEP potential quenched them from the melt at a median rate of about 0.5 K/ps under 0.3 GPa, and the learned PET-MAD-S 1.6 annealed those. r²SCAN, in an earlier build of our DFT code, then aged each by keeping whichever of over 100 local disturbances lowered it, and r²SCAN+rVV10 relaxed it to zero stress. This record uses 2 of them.", "check_against_measurements": "r²SCAN's barriers of Ag⁺ and Au⁺ are 33% and 23% under tracers' 0.89 and 1.15 eV in bulk glass (Süptitz and Willert, phys. stat. sol. (a), 1975). In the method's main check, which it missed, singly charged ions' barriers in SiO₂ and As₂Se₃ were about a quarter too low.", "known_errors": "Cells' barriers scatter by a median 21% of their mean. A missed chain leaves a barrier too high, and a missed site too low. Searched twice as hard from another seed, 11 barriers under 2.8 eV moved by a mean of 7% (37% at worst). Higher ones are usually too high: 11 moved by a mean of 12% (39% at worst), mostly downwards. The RPA, at r²SCAN's structures, differed from 113 full shells' barriers by a mean of 4%, and VASP's r²SCAN from 14 barriers by 1%. In cells four times as large, 9 barriers at charge +1 moved by a mean of 1.4%, and 3 other saddles weren't found again. Real films have rarer and deeper traps, and other defects, than a few small cells do.", "film_alone": {"atoms_in_a_cell": {"As": 42, "Se": 63}, "density_g_per_cm3": 4.47, "r²SCAN_permittivity_at_Γ_as_a_median_of_three_cells": {"static": 10.57, "optical": 7.47}, "gap_at_Γ_eV": {"r²SCAN": 1.52, "r²SCAN+rVV10": 1.5, "PBEsol": 1.23, "HSE06": 2.0, "DD-PBE0": 2.0}, "flaws_summed_over_these_cells": {"As with 4 bonds": 1, "Se with 3 bonds": 2, "Se with 1 bonds": 1}}, "definitions": "A cell's barrier is the highest top on the lowest chain of hops found that takes the guest from its lowest site to a site at least 10 Å away, and counts from the lowest site. The search, in r²SCAN, pulled the guest from the low sites in many directions, ran elastic bands between some of them, converged the saddles that mattered, and relaxed to both sides of each. The other methods were run only at the first site and r²SCAN's one or two highest tops, so they can miss their own highest. It's that atom's own barrier, with no field and no other defect. The charge is the whole cell's, and the barrier has no correction for its images. The film's strain energy is that of its atoms as they stand, with the guest taken away, over the untouched film. Its lasting change compares the last site with the first, each emptied and relaxed. Two of the film's atoms count as bonded up to 0.33 Å over their covalent radii's sum, unless both are Si, Ge, B or P and they share two or more N, O or C neighbours. A bond is listed as broken or made only if their distance also changes by over 0.5 Å, and a metal's contacts with metals, Si or Ge aren't listed.", "this_charge's_mean_energy_over_the_stablest_at_mid-gap_eV": {"r²SCAN": 0.0, "HSE06": 0.0}, "mean_barrier_eV": {"r²SCAN": 0.85, "r²SCAN+rVV10": 0.85, "PBEsol": 0.69, "HSE06": 0.89, "DD-PBE0": 0.85}, "methods_spread_percent_of_r²SCAN's": 24, "methods_agree_on_the_cells'_order": true, "rates": {"about": "log₁₀ of the rate a second of such a move, from each method's mean barrier, with an assumed prefactor of 10¹³ a second, no field, and the film and the charge unchanged. An error of 0.2 eV is 1.5 powers of ten at 400 °C.", "100 °C": {"r²SCAN": 1.5, "r²SCAN+rVV10": 1.5, "PBEsol": 3.7, "HSE06": 1.0, "DD-PBE0": 1.5, "r²SCAN's_slowest_and_fastest_cells": [0.1, 3.0]}, "400 °C": {"r²SCAN": 6.6, "r²SCAN+rVV10": 6.6, "PBEsol": 7.8, "HSE06": 6.3, "DD-PBE0": 6.6, "r²SCAN's_slowest_and_fastest_cells": [5.8, 7.4]}}, "by_cell": {"cell 1": {"search": "127 pulls and 11 bands met 44 sites and 14 converged saddles, in 5,472 force calls, of which the last 3,712 gained little or nothing.", "barrier_eV": {"r²SCAN": 0.74, "r²SCAN+rVV10": 0.75, "PBEsol": 0.54, "HSE06": 0.73, "DD-PBE0": 0.7}, "r²SCAN": {"lowest_site": {"film's_bonds_changed": "none", "neighbours_Å": "Se 3.09", "guest's_Bader_charge_e": 0.57, "cell's_moment_μB": 0, "film's_strain_energy_eV": 0.21, "atoms_within_3.6_Å_of_the_guest_xyz": "Se -2.04 -0.38 -2.29; Se 3.01 -0.60 -1.08; Se -0.28 3.15 -0.90; As 1.40 2.98 0.86; As -1.40 -1.36 2.80; Se 0.55 -2.85 -1.80; Se -0.11 0.59 3.51"}, "highest_top": {"distance_from_the_lowest_site_Å": 9.0, "film's_bonds_changed_since_then": "none", "neighbours_Å": "Se 3.08, Se 3.16", "guest's_Bader_charge_e": 0.6, "cell's_moment_μB": 0, "film's_strain_energy_eV": 0.97, "atoms_within_3.6_Å_of_the_guest_xyz": "Se -2.97 0.55 -0.60; Se 3.10 0.61 0.01; Se 1.69 -2.80 -0.54; Se -1.68 -2.49 1.43; Se -0.53 3.40 0.48; Se 1.67 -1.65 2.67"}, "hops": [{"top_eV": 0.72, "neighbours_at_the_top_Å": "Se 3.07, Se 3.13, As 3.21, Se 3.23", "next_site_eV": 0.26, "neighbours_there_Å": "Se 3.03, Se 3.15, Se 3.18", "guest_moves_Å": 5.2, "film's_largest_move_Å": 1.9}, {"top_eV": 0.43, "neighbours_at_the_top_Å": "Se 3.03, Se 3.17", "next_site_eV": 0.35, "neighbours_there_Å": "Se 3.08, Se 3.16, Se 3.22", "guest_moves_Å": 1.4, "film's_largest_move_Å": 1.7, "lesser_sites_passed": 1}, {"top_eV": 0.59, "neighbours_at_the_top_Å": "Se 2.96, Se 3.15, Se 3.19, Se 3.19", "next_site_eV": 0.19, "neighbours_there_Å": "Se 3.03, Se 3.17, As 3.23, Se 3.23", "guest_moves_Å": 3.5, "film's_largest_move_Å": 1.8, "lesser_sites_passed": 1}, {"top_eV": 0.74, "neighbours_at_the_top_Å": "Se 3.08, Se 3.16", "next_site_eV": 0.36, "neighbours_there_Å": "Se 3.08, Se 3.11, Se 3.15", "guest_moves_Å": 5.8, "film's_largest_move_Å": 0.7, "lesser_sites_passed": 2}], "film's_bonds_changed_at_the_end": "none", "lasting_change_in_the_film_eV": -0.04}}, "cell 2": {"search": "123 pulls and 3 bands met 78 sites and 20 converged saddles, in 6,986 force calls, of which the last 3,810 gained little or nothing.", "barrier_eV": {"r²SCAN": 0.96, "r²SCAN+rVV10": 0.95, "PBEsol": 0.84, "HSE06": 1.05, "DD-PBE0": 1.0}, "r²SCAN": {"lowest_site": {"film's_bonds_changed": {"broken": {"As–Se": 5, "Se–Se": 1}, "made": {"As–Se": 5, "Se–Se": 1}}, "neighbours_Å": "Se 3.17", "guest's_Bader_charge_e": 0.64, "cell's_moment_μB": 0, "film's_strain_energy_eV": 0.17, "atoms_within_3.6_Å_of_the_guest_xyz": "Se 1.15 2.45 1.64; Se 3.37 -0.05 -0.38; Se 0.24 -1.11 -3.21"}, "highest_top": {"distance_from_the_lowest_site_Å": 6.7, "film's_bonds_changed_since_then": {"broken": {"As–Se": 1}, "made": {"As–Se": 1}}, "neighbours_Å": "As 2.98, Se 2.99", "guest's_Bader_charge_e": 0.6, "cell's_moment_μB": 0, "film's_strain_energy_eV": 0.73, "atoms_within_3.6_Å_of_the_guest_xyz": "As 2.73 0.55 1.07; Se -2.39 0.19 -1.79; Se -1.92 -2.04 1.66; Se 1.55 -3.03 -0.93; Se -1.88 2.96 0.50; Se 1.28 2.59 -2.12"}, "hops": [{"top_eV": 0.95, "neighbours_at_the_top_Å": "Se 3.00, As 3.08, Se 3.17, Se 3.17", "next_site_eV": 0.6, "neighbours_there_Å": "Se 3.00, As 3.14, Se 3.22, Se 3.23", "guest_moves_Å": 4.5, "film's_largest_move_Å": 1.8, "lesser_sites_passed": 2}, {"top_eV": 0.96, "neighbours_at_the_top_Å": "As 2.98, Se 2.99", "next_site_eV": 0.53, "neighbours_there_Å": "Se 3.12, Se 3.17, As 3.19", "guest_moves_Å": 4.5, "film's_largest_move_Å": 1.3}, {"top_eV": 0.76, "top_is": "a site with next to no barrier beside it", "neighbours_at_the_top_Å": "Se 3.03, Se 3.05, Se 3.20, Se 3.22", "next_site_eV": 0.76, "neighbours_there_Å": "Se 3.03, Se 3.05, Se 3.20, Se 3.22", "guest_moves_Å": 2.3, "film's_largest_move_Å": 0.8}], "film's_bonds_changed_at_the_end": {"broken": {"As–Se": 1}, "made": {"As–Se": 1}}, "lasting_change_in_the_film_eV": 0.01}}}, "doubts": ["Some of these results are doubtful; see the notes after them."], "notes_on_the_results": {"doubts": ["At the lowest site in cell 1, the guest binds to or undoes a flaw of the cell's own (As with 4 bonds), which may hold some of the charge, and may be rarer in a real film.", "At the lowest site in cell 2, the guest binds to or undoes a flaw of the cell's own (Se with 1 bonds), which may hold some of the charge, and may be rarer in a real film."]}, "run_times": ["further relaxations at one charge, in r²SCAN at the searches' cutoff, in our DFT code, 2 runs (106 atoms): 73 to 82 s each on one H100.", "a stretch of the search for hops, in r²SCAN at the searches' cutoff, in our DFT code, 2 runs (106 atoms): 611 to 732 s each on one H100.", "single points in r²SCAN, with the search for lower states, in our DFT code, 7 runs (105 to 106 atoms): 203 to 1,231 s each on 8 vCPUs (AMD EPYC 9755).", "single points in r²SCAN, then r²SCAN+rVV10, then PBEsol, with the search for lower states, in our DFT code, 6 runs (106 atoms): 323 to 767 s each on 8 vCPUs (AMD EPYC 9755).", "single points in HSE06, then DD-PBE0, with the search for lower states, in our DFT code, 6 runs (106 atoms): 29 to 54 s each on one H100.", "relaxations of the film with the guest taken out, in r²SCAN at the searches' cutoff, in our DFT code, 2 runs (105 atoms): 342 to 542 s each on 4 vCPUs (AMD EPYC 9755)."]}